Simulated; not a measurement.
{"formula": "Ba5Ru2O9Br2", "space_group": "P6_3/mmc", "property": "phonon spectrum", "method": {"name": "harmonic phonons by finite displacements in r²SCAN", "program": "The DFT code for the forces and phonopy 4.13 for the interpolation, with our own scripts for the force constants and sums", "known_error": "In our tests of r²SCAN on magnetic insulators, mostly with a U, the highest optical frequency at Γ, without any longitudinal shift, was typically 1% from the measured one and at worst 35% (17 crystals), and the entropy, which lacks the spins' part, up to 22% too low (4)."}, "notes": ["The force constants are from frozen waves at 6 distinct wavevectors, on a superlattice that is at least 11 Å across.", "Its magnetic state has less symmetry than its space group, as has any distortion that comes with it, which can split modes, and where it makes two kinds of one named point, the softer is listed.", "The LO–TO splitting is from Born charges and ε∞ found by perturbation theory with PBEsol+U, on the crystal as relaxed in PBEsol+U, with a U of 3.5 eV on Ru, so the longitudinal modes and the highest frequency are less sure than the rest.", "The sums over the modes are given whether or not the crystal survives to each temperature, and leave out anharmonicity, thermal expansion and the spins' part.", "An instability between the calculated wavevectors could be missed, as could a weak one to a uniform strain.", "The Debye temperature is that of a Debye spectrum with the same mean frequency, and can lie far from the usual one, which rests on the sound waves.", "The remaining notes are on the crystal's structure and ground state.", "r²SCAN can choose the wrong magnetic order, or give one to a crystal that really has none."], "caution": "Some of these results are doubtful; see the notes after them.", "values": {"has_imaginary_modes": null, "highest_frequency_cm-1": 762, "optical_frequencies_at_gamma_cm-1": [15, 15, 38, 41, 42, 51, 52, 55, 55, 65, 65, 69, 69, 70, 70, 72, 72, 85, 87, 87, 87, 87, 91, 94, 98, 98, 98, 98, 99, 100, 105, 105, 105, 105, 107, 114, 114, 114, 114, 118, 118, 123, 125, 125, 125, 125, 125, 139, 147, 147, 150, 153, 178, 181, 181, 181, 181, 235, 236, 244, 244, 245, 245, 251, 251, 298, 298, 300, 300, 302, 302, 304, 304, 344, 355, 362, 362, 375, 375, 376, 376, 427, 427, 429, 429, 450, 450, 451, 451, 548, 548, 552, 575, 603, 603, 604, 604, 613, 613, 614, 614, 724, 756, 761, 762], "frequencies_at_zone_boundary_cm-1": {"A": [10, 10, 10, 10, 25, 25, 45, 45, 45, 45, 61, 61, 61, 61, 70, 70, 71, 71, 71, 71, 87, 87, 87, 87, 92, 92, 95, 95, 98, 98, 98, 98, 105, 105, 105, 105, 105, 105, 114, 114, 114, 114, 117, 117, 125, 125, 125, 125, 128, 128, 144, 144, 147, 147, 181, 181, 181, 181, 181, 181, 236, 236, 244, 244, 245, 245, 251, 251, 298, 298, 300, 300, 302, 302, 304, 304, 355, 355, 362, 362, 375, 375, 376, 376, 427, 427, 429, 429, 450, 450, 451, 451, 548, 548, 575, 575, 603, 603, 604, 604, 613, 613, 614, 614, 756, 756, 762, 762], "M": [48, 48, 57, 58, 58, 63, 63, 64, 65, 68, 70, 73, 74, 74, 75, 75, 76, 77, 79, 80, 83, 85, 85, 85, 87, 92, 93, 93, 93, 97, 98, 99, 100, 104, 107, 110, 115, 115, 123, 126, 129, 129, 130, 131, 131, 131, 144, 144, 144, 145, 153, 154, 173, 175, 187, 187, 196, 196, 206, 206, 223, 225, 245, 245, 256, 257, 278, 278, 283, 283, 286, 286, 307, 308, 316, 316, 332, 332, 333, 333, 373, 373, 408, 408, 427, 427, 442, 443, 448, 448, 482, 482, 494, 494, 525, 525, 607, 607, 617, 617, 668, 669, 699, 702, 703, 706, 735, 736], "L": [48, 48, 58, 58, 59, 59, 64, 64, 68, 68, 72, 72, 74, 74, 75, 75, 76, 76, 80, 80, 83, 83, 85, 85, 89, 89, 93, 93, 97, 97, 97, 97, 102, 102, 109, 109, 115, 115, 125, 125, 129, 129, 130, 130, 131, 131, 144, 144, 144, 144, 153, 153, 174, 174, 187, 187, 196, 196, 206, 206, 224, 224, 245, 245, 257, 257, 278, 278, 283, 283, 286, 286, 308, 308, 316, 316, 332, 332, 333, 333, 373, 373, 408, 408, 427, 427, 442, 442, 448, 448, 482, 482, 494, 494, 525, 525, 607, 607, 617, 617, 668, 668, 700, 700, 705, 705, 736, 736]}, "dispersion_cm-1": {"(ζ, 0, 0)": {"ζ = 0": [0, 0, 0, 15, 15, 38, 41, 42, 51, 52, 55, 57, 65, 65, 69, 69, 71, 71, 72, 72, "…", 689, 724, 756, 761, 762], "ζ = 1/4*": [32, 34, 37, 43, 46, 52, 57, 58, 61, 61, 63, 67, 70, 71, 74, "…", 699, 714, 723, 746, 748], "ζ = 1/2": [48, 48, 57, 58, 58, 63, 63, 64, 65, 68, 70, 73, 74, 74, 75, "…", 702, 703, 706, 735, 736]}, "(ζ, ζ, 0)": {"ζ = 0": [0, 0, 0, 15, 15, 38, 41, 42, 51, 52, 55, 57, 65, 65, 69, 69, 71, 71, 72, 72, "…", 689, 724, 756, 761, 762], "ζ = 1/3*": [51, 51, 59, 59, 59, 59, 65, 67, 70, 71, 71, 72, 72, 72, 73, 74, 75, "…", 689, 689, 710, 711, 726, 726], "ζ = 1/2": [48, 48, 57, 58, 58, 63, 63, 64, 65, 68, 70, 73, 74, 74, 75, "…", 702, 703, 706, 735, 736]}, "(0, 0, ζ)": {"ζ = 0": [0, 0, 0, 15, 15, 38, 41, 42, 51, 52, 55, 55, 65, 65, 69, 69, 71, 71, 72, 72, "…", 614, 614, 754, 756, 761, 762], "ζ = 1/4*": [5, 5, 13, 13, 13, 34, 43, 43, 49, 49, 58, 58, 64, 64, 70, 70, 71, 71, "…", 614, 614, 755, 756, 761, 762], "ζ = 1/2": [10, 10, 10, 10, 25, 25, 45, 45, 45, 45, 61, 61, 61, 61, 71, 71, 71, 71, 71, 71, 87, 87, 87, 87, 92, 92, 95, 95, 98, 98, "…", 604, 604, 613, 613, 614, 614, 756, 756, 762, 762]}}, "density_of_states": {"bin_width_cm-1": 40, "percent_of_modes": [1, 15, 20, 12, 6, 3, 5, 8, 4, 2, 4, 4, 3, 2, 0, 4, 2, 3, 2, 0]}, "mean_frequency_cm-1": 253, "mean_frequency_by_element_cm-1": {"Ba": 99, "Ru": 259, "O": 377, "Br": 76}, "debye_temperature_of_the_mean_frequency_K": 486, "widest_gap_cm-1": 28, "branch_groups": [{"branches": 60, "range_cm-1": [0, 206], "kinetic_energy_percent": {"Ba": 49, "O": 21, "Br": 20}}, {"branches": 2, "range_cm-1": [219, 236], "kinetic_energy_percent": {"O": 59, "Ru": 35}}, {"branches": 14, "range_cm-1": [243, 317], "kinetic_energy_percent": {"O": 81, "Ru": 17}}, {"branches": 4, "range_cm-1": [323, 362], "kinetic_energy_percent": {"O": 84, "Ru": 15}}, {"branches": 4, "range_cm-1": [373, 408], "kinetic_energy_percent": {"O": 90}}, {"branches": 12, "range_cm-1": [426, 575], "kinetic_energy_percent": {"O": 92}}, {"branches": 12, "range_cm-1": [603, 762], "kinetic_energy_percent": {"O": 90}}], "zero_point_energy_meV_per_atom": 47.1, "vibrational_free_energy_meV_per_atom": {"50 K": 46, "100 K": 43, "200 K": 25, "298 K": -1, "600 K": -122, "1000 K": -340}, "vibrational_entropy_J_per_K_mol_atoms": {"50 K": 4.1, "100 K": 11.0, "200 K": 22.0, "298 K": 29.9, "600 K": 45.8, "1000 K": 58.2}, "isochoric_heat_capacity_J_per_K_mol_atoms": {"50 K": 7.2, "100 K": 12.9, "200 K": 18.6, "298 K": 21.2, "600 K": 23.8, "1000 K": 24.5}, "isochoric_specific_heat_at_298_K_J_per_g_K": 0.32, "mean_on_site_force_constant_N_per_m": {"Ba": 91, "Ru": 578, "O": 167, "Br": 31}, "rms_displacement_along_one_axis_at_298_K_Å": null, "rms_displacement_along_one_axis_at_0_K_Å": null, "rms_displacement_by_axis_at_298_K_Å": null}, "structure": {"cell": {"a": 5.847, "c": 25.781}, "sites": [["Ba", "2c", "1/3", "2/3", 0.25], ["Ba", "4f", "1/3", "2/3", 0.0873], ["Ba", "4f", "1/3", "2/3", 0.6735], ["Ru", "4e", 0, 0, 0.1955], ["O", "6h", 0.8493, 0.6986, 0.25], ["O", "12k", 0.1598, 0.3196, 0.1588], ["Br", "4f", "1/3", "2/3", 0.546]], "relaxed_in": "r²SCAN", "starting_structure": "a calculated one from the Materials Project"}, "ground_state": {"method": "r²SCAN", "program": "dft", "energy_above_hull_meV_per_atom": 0, "magnetic_order": "antiferromagnetic"}, "notes_on_the_results": {"notes": ["No mode is imaginary at the wavevectors that were calculated. Between them the interpolation dips to 4i cm⁻¹ in a few modes, which is probably its own error.", "The optical frequencies at Γ are without the shift of the longitudinal modes, which takes none above the highest.", "The zone's boundary is listed only where a wave doubles the cell. The softest mode there has 59% of its kinetic energy on Ba, 18% on Ru, 13% on O and 10% on Br, and moves the atoms mostly perpendicular to c.", "The displacements are unsettled and may be far off, and the sums at 50 to 200 K are less sure than the rest, since they rest on the longest waves, which the interpolation makes too soft.", "A mode at Γ or on the zone's boundary is too soft, beside the calculation's noise, to be sure of its frequency or that it's real.", "The forces are those of its calculated antiferromagnetic order at 0 K.", "The dispersion's lines are in the reciprocal axes of the conventional cell, and run from Γ up to the wave that doubles the primitive cell. A point with * is interpolated, which is least sure for the lowest branches, and can make a real mode imaginary. At ζ = 0 the longitudinal modes have their shift for that direction. The moments make some equivalent directions unlike. Each line is only one of those, and its indices don't say which. Here the interpolation may well make the lowest modes too soft. Only the lowest and the highest modes are listed, and … stands for the rest.", "The remaining notes are on the crystal's structure and ground state.", "Without a U, the gap in r²SCAN of a compound with moments on an open d shell can be several times too narrow.", "The ground state leaves out spin–orbit coupling, which is strong on Ru, and can change or remove the moments, and with them the order and any gap."]}, "run_times": {"this_property": ["r²SCAN single point, 142 runs (spin-polarised): from 82 s (72 atoms, 32 k-points) to 5.7 min (144 atoms, 16 k-points) on 16 vCPUs (AMD EPYC), summing to 8.2 h.", "PBEsol+U single point, 2 runs (72 atoms, spin-polarised): 21 s (8 k-points) and 43 s (30 k-points) on 16 vCPUs (AMD EPYC).", "PBEsol+U relaxation (72 atoms, 8 k-points, spin-polarised, 7 steps): 40 s on 16 vCPUs (AMD EPYC).", "PBEsol+U single point with band energies, 3 runs (72 atoms, 30 k-points, spin-polarised): from 51 s (bands at 7 k-points) to 2.0 min (bands at 35 k-points) on 16 vCPUs (AMD EPYC), summing to 4.0 min.", "PBEsol+U DFPT permittivity and Born charges with their ground state (72 atoms, 12 k-points, further k-points of its own for the field's response, spin-polarised): 3.5 min on 16 vCPUs (AMD EPYC).", "phonopy, phonon spectrum and thermal properties from given force constants (36 atoms): 7 s on 4 vCPUs (AMD EPYC).", "phonopy, phonon density of states from given force constants (36 atoms): 3 s on 4 vCPUs (AMD EPYC).", "phonopy, phonon dispersion from given force constants (36 atoms): 2 s on 4 vCPUs (AMD EPYC).", "Together these used 134 vCPU-hours."]}}